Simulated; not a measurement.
{"formula": "Pd7Te4", "space_group": "P2_12_12", "property": "relaxed structure and formation energy", "method": {"name": "r²SCAN", "program": "our DFT code", "known_error": "On compounds other than oxides and halides in our tests, it missed measured formation enthalpies by 0.06 eV per atom and volumes by 1.6% on average. Its competing phases and elements may have used any of our builds. Put on one zero, their energies agreed within 0.13 meV per atom in nine of ten, but about one magnetic run in fifty ended in another state."}, "notes": ["A learned potential took the relaxation's first steps, and DFT finished it. No distortion of lower symmetry was looked for, except any that an order of spins or orbitals brings, so the crystal may be unstable against one.", "The values with spin–orbit coupling rest on a further run, with no atom moved. All the others leave it out. In our tests on six compounds, our DFT code and VASP differed by 0.01 eV per atom on average in the coupling's effect on the formation energy.", "The hull is built from a list of measured and predicted phases of these elements, in the same method. Most of those were relaxed by a learned potential and then loosely by DFT, which in a few left the potential's cell as it was.", "In our tests the cohesive energies of 22 transition metals missed by 0.4 eV per atom on average, and a compound carries its elements' errors in proportion.", "The states at the Fermi level are averaged over about 0.1 eV.", "A label such as Pd1 counts that element's sites, in the structure's order.", "The formation energy is relative to fcc Pd (ferromagnetic in r²SCAN, unlike the real metal; the moments lower that metal by about 10 meV per Pd atom) and trigonal Te.", "Our list of phases has no other structure of this formula, so none was compared."], "structure": {"cell": {"a": 7.058, "b": 10.518, "c": 5.885}, "sites": [["Pd", "2a", 0, 0, 0.1772], ["Pd", "4c", 0.0845, 0.2301, 0.4848], ["Pd", "4c", 0.135, 0.6311, 0.8316], ["Pd", "4c", 0.1824, 0.4207, 0.1418], ["Te", "2a", 0, 0, 0.6633], ["Te", "2b", 0, 0.5, 0.5004], ["Te", "4c", 0.1825, 0.7768, 0.1776]], "relaxed_in": "r²SCAN", "before_relaxation": {"source": "a guess, made by putting other elements into another crystal's structure, and relaxing or resizing it with learned potentials", "space_group": "P2_12_12", "cell": {"a": 7.065, "b": 10.383, "c": 5.944}, "sites": [["Pd", "2a", 0, 0, 0.1719], ["Pd", "4c", 0.0833, 0.2274, 0.4926], ["Pd", "4c", 0.1419, 0.6306, 0.8284], ["Pd", "4c", 0.173, 0.4148, 0.1415], ["Te", "2a", 0, 0, 0.6848], ["Te", "2b", 0, 0.5, 0.5032], ["Te", "4c", 0.1798, 0.775, 0.1785]]}}, "values": {"formation_energy_eV_per_atom": -0.292, "energy_above_hull_meV_per_atom": 77, "cohesive_energy_eV_per_atom": 3.73, "band_gap_eV": 0.0, "states_at_fermi_level_per_eV_per_atom": 0.45, "unenhanced_sommerfeld_coefficient_mJ_per_K2_per_mol_of_atoms": 1.07, "density_g_per_cm3": 9.54, "volume_Å3_per_atom": 19.86, "magnetic_order": "none", "formation_energy_with_spin_orbit_eV_per_atom": -0.281, "band_gap_with_spin_orbit_eV": 0.0, "states_at_fermi_level_with_spin_orbit_per_eV_per_atom": 0.45, "dimensions_of_bonding": 3, "is_polar": false, "nearest_neighbours_Å": {"Pd–Te": 2.57}, "neighbours": {"Pd1": "4 Te (2 at 2.68, 1 at 2.86 and 1 at 3.02 Å) and 6 Pd (2 at 2.92, 2 at 3.04 and 2 at 3.08 Å)", "Pd2": "4 Te at 2.61 to 2.90 Å and 4 Pd at 2.91 to 3.08 Å", "Pd3": "3 Te (2 at 2.57 and 1 at 3.34 Å, the nearest two 166° apart) and 7 Pd (5 at 2.89 to 2.95 and 2 at 3.31 to 3.35 Å) [2 more Te at 3.94 to 3.98 Å]", "Pd4": "4 Te (3 at 2.59 to 2.65 and 1 at 3.32 Å) and 6 Pd at 2.89 to 3.31 Å [1 more Te at 3.75 Å]", "Te1": "6 Pd at 2.65 to 3.02 Å", "Te2": "6 Pd (2 at 2.57, 2 at 2.61 and 2 at 2.90 Å)", "Te3": "7 Pd (5 at 2.57 to 2.68 and 2 at 3.32 to 3.34 Å)"}, "lowest_mixture_of_other_formulas": [{"formula": "Pd3Te2", "space_group": "R32", "share_of_atoms": 0.844, "formation_energy_eV_per_atom": -0.398, "structure_is_from": "OQMD"}, {"formula": "Pd5Te", "space_group": "C2/m", "share_of_atoms": 0.156, "formation_energy_eV_per_atom": -0.208, "structure_is_by_analogy": true}], "energy_above_that_mixture_meV_per_atom": 77}, "notes_on_the_results": {"notes": ["Through its 4 Te, Pd1 shares edges with 4 Pd, and corners with 14 Pd (Pd–Te–Pd 100 to 180°). Through their 4 Te, Pd2 and Pd4 each share edges with 3 Pd, and corners with 16 Pd (Pd–Te–Pd 72 to 176°). Through its 3 Te, Pd3 shares edges with 2 Pd, and corners with 13 Pd (Pd–Te–Pd 80 to 158°).", "No lower state came from starting with parallel spins."]}, "run_times": {"relaxation_and_ground_state": ["The learned potential PET-MAD, first guess at the structure, which DFT may not use (22 atoms): 17 s on 4 vCPUs (AMD EPYC).", "Our DFT code, r²SCAN single point, 2 runs (22 atoms): 80 s (90 k-points, light settings) and 86 s (24 k-points, spin-polarised) on 4 vCPUs (Intel Xeon).", "Our DFT code, r²SCAN single point, 3 runs (22 atoms): from 21 s (90 k-points, spin-polarised, light settings) to 25 s (224 k-points) on 16 vCPUs (AMD EPYC), summing to 68 s.", "Our DFT code, r²SCAN relaxation (22 atoms, 90 k-points, 5 steps): 31 s on 16 vCPUs (AMD EPYC).", "Our DFT code, r²SCAN single point with band energies (22 atoms, 96 k-points, bands at 126 k-points): 66 s on 16 vCPUs (AMD EPYC).", "Our DFT code, r²SCAN single point with density of states (22 atoms, 60 k-points, 480-point k-mesh for the density of states): 49 s on 16 vCPUs (Intel Xeon).", "Our DFT code, r²SCAN+SOC single point with density of states (22 atoms, 60 k-points, 480-point k-mesh for the density of states): 7.6 min on 16 vCPUs (Intel Xeon).", "Together these used 3.2 vCPU-hours."]}}